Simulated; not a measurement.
{"material": "amorphous Ge₁O₁.₇₁N₀.₁₉ on Si", "family": "amorphous insulators on silicon, germanium and other cubic channels", "design": {"channel": "Si", "host": "Ge", "guest": null, "share": 0.1, "nitrogen": 0.1}, "what": "one periodic stack of amorphous Ge₁O₁.₇₁N₀.₁₉ and Si(001), with two interfaces", "formula": "Ge44N10O89Si88", "method": "A stack is periodic, with two abrupt interfaces on Si(001), and has no native oxide, interlayer, hydrogen or fixed charge. The insulator has just enough extra anions to take the electrons of the faces' cut bonds. The insulator was melted and quenched between the faces by the learned potential PET-MAD, with every mass set to 25 u, under restraints that keep the channel whole, its back bonds free of anions, the anions apart and the film unpolarised. Then r²SCAN relaxed it for up to about eight steps at one k-point, with the channel's inner planes held, and lined up the two sides by the potentials at their atoms. The insulator's edges are medians over 6 cells of the glass alone, which PET-MAD quenched and r²SCAN relaxed. They are from PBE0 with 1/ε∞ of exact exchange, in one snapshot of PET-MAD's zero-point and 300 K vibrations. The channel's edges are HSE06's at r²SCAN's lattice, with the valence edge raised as spin–orbit coupling raises r²SCAN's. The code is our DFT code, but for the channel's lattice and spin–orbit shift and the glass's ε∞, which are VASP's.", "check_against_measurements": {"summary": "This method failed its check, against internal photoemission from one group on 12 channels and photoemission from seven groups on silicon. Between channels, a change in the insulator's conduction edge over the channel's valence edge was 0.68 eV off (root mean square), where 0.5 was allowed and predicting no change gives 0.70. A change of insulator was 0.69 eV off for electrons, against 0.64, and 0.87 for holes, against 0.92. Without silica, both were about twice as far off as predicting no change. Against internal photoemission, the conduction edges of insulators other than silica lay 0.5 eV too low on silicon, on average, and 0.5 eV too high on germanium. Barriers for holes were 0.7 eV too high on average, and Al₂O₃'s and HfO₂'s on silicon 0.9 to 2.3 eV too high. Nine of the alloy channels weren't compared, SiGe among them. The channel's gap, which the barrier for electrons subtracts, is unchecked, as are the density, the permittivity and the bonds.", "properties": {}}, "caveats": ["The potential feels no long-range field, and it sets where the ions near the interface end up, and so the interface's dipole. Melting eight pairs again in r²SCAN moved their mean barriers by up to 0.7 eV, and the standard errors leave that out.", "A stack has a gap if r²SCAN gives it over 0.3 eV at its one k-point. The others are averaged in, and the mean is unsound if they are the majority.", "By our own rule, a cell is partly crystallised if its cations' strongest Bragg peak is over half a perfect crystal's. Glassy ones have 0.15 to 0.4 of it, and some lie between.", "The hybrid's gaps of these glasses can miss those of real films by about 2 eV either way. Silica's is 9.9 eV against a measured 8.9 (Afanas'ev and Stesmans, 2000)."], "this_stack": {"electron_barrier_ev": 0.836, "hole_barrier_ev": 3.886, "r2scan_gap_at_one_k_point_ev": 1.004}, "mean_of_all_stacks": {"electron_barrier_ev": null, "hole_barrier_ev": null, "percent_with_a_gap": 40.0}, "partly_crystallised": false, "strongest_bragg_peak_of_the_cations": 0.212, "mean_atom_of_the_channel_faces": {"bonds_to_insulator_anions": 2.062, "bonds_to_insulator_cations": 0.062, "bonds_along_the_face": 0.0, "share_with_under_four_bonds": 0.0}, "largest_force_left_ev_angstrom": 0.195, "quench_ps": 13.8, "structure_from_learned_potential": {"lattice_angstrom": [[10.88, 0.0, 0.0], [0.0, 10.88, 0.0], [0.0, 0.0, 32.952]], "sites_fractional": [["Si", 0.0105, 0.0055, 0.407], ["Si", 0.2108, 0.2196, 0.4176], ["Si", 0.0294, 0.5183, 0.4137], ["Si", 0.2429, 0.7229, 0.4096], ["Si", 0.4895, 0.0376, 0.4296], ["Si", 0.7195, 0.2213, 0.4185], ["Si", 0.5004, 0.5166, 0.4026], ["Si", 0.808, 0.7961, 0.4161], ["Si", 0.1229, 0.3681, 0.3731], ["Si", 0.3696, 0.1255, 0.3767], ["Si", 0.136, 0.874, 0.3708], ["Si", 0.3733, 0.6299, 0.3626], ["Si", 0.6315, 0.3734, 0.373], ["Si", 0.871, 0.1317, 0.3734], ["Si", 0.6394, 0.8648, 0.3745], ["Si", 0.8825, 0.6293, 0.3761], ["Si", 0.9963, 0.2516, 0.3307], ["Si", 0.2563, 0.0019, 0.3308], ["Si", 0.0028, 0.7504, 0.331], ["Si", 0.2455, 0.4931, 0.329], ["Si", 0.4986, 0.2499, 0.3326], ["Si", 0.7472, 0.0054, 0.3319], ["Si", 0.5073, 0.7565, 0.3288], ["Si", 0.7552, 0.5033, 0.3327], ["Si", 0.125, 0.125, 0.2889], ["Si", 0.375, 0.375, 0.2889], ["Si", 0.125, 0.625, 0.2889], ["Si", 0.375, 0.875, 0.2889], ["Si", 0.625, 0.125, 0.2889], ["Si", 0.875, 0.375, 0.2889], ["Si", 0.625, 0.625, 0.2889], ["Si", 0.875, 0.875, 0.2889], ["Si", 0.0, 0.0, 0.2476], ["Si", 0.25, 0.25, 0.2476], ["Si", 0.0, 0.5, 0.2476], ["Si", 0.25, 0.75, 0.2476], ["Si", 0.5, 0.0, 0.2476], ["Si", 0.75, 0.25, 0.2476], ["Si", 0.5, 0.5, 0.2476], ["Si", 0.75, 0.75, 0.2476], ["Si", 0.125, 0.375, 0.2064], ["Si", 0.375, 0.125, 0.2064], ["Si", 0.125, 0.875, 0.2064], ["Si", 0.375, 0.625, 0.2064], ["Si", 0.625, 0.375, 0.2064], ["Si", 0.875, 0.125, 0.2064], ["Si", 0.625, 0.875, 0.2064], ["Si", 0.875, 0.625, 0.2064], ["Si", 0.0, 0.25, 0.1651], ["Si", 0.25, 0.0, 0.1651], ["Si", 0.0, 0.75, 0.1651], ["Si", 0.25, 0.5, 0.1651], ["Si", 0.5, 0.25, 0.1651], ["Si", 0.75, 0.0, 0.1651], ["Si", 0.5, 0.75, 0.1651], ["Si", 0.75, 0.5, 0.1651], ["Si", 0.125, 0.125, 0.1238], ["Si", 0.375, 0.375, 0.1238], ["Si", 0.125, 0.625, 0.1238], ["Si", 0.375, 0.875, 0.1238], ["Si", 0.625, 0.125, 0.1238], ["Si", 0.875, 0.375, 0.1238], ["Si", 0.625, 0.625, 0.1238], ["Si", 0.875, 0.875, 0.1238], ["Si", 0.0015, 0.9959, 0.0814], ["Si", 0.2449, 0.2578, 0.0816], ["Si", 0.9978, 0.5017, 0.0826], ["Si", 0.2528, 0.7499, 0.0809], ["Si", 0.4923, 0.0055, 0.0812], ["Si", 0.7556, 0.246, 0.083], ["Si", 0.4938, 0.5011, 0.0829], ["Si", 0.7446, 0.762, 0.0842], ["Si", 0.1104, 0.3705, 0.0384], ["Si", 0.373, 0.1417, 0.0392], ["Si", 0.133, 0.8788, 0.039], ["Si", 0.3709, 0.6199, 0.0378], ["Si", 0.6249, 0.3741, 0.046], ["Si", 0.8789, 0.1206, 0.0396], ["Si", 0.6172, 0.8773, 0.0406], ["Si", 0.8849, 0.6506, 0.0465], ["Si", 0.0154, 0.2167, 0.9923], ["Si", 0.2436, 0.0223, 0.9984], ["Si", 0.0216, 0.7438, 0.9965], ["Si", 0.2129, 0.5178, 0.9989], ["Si", 0.5229, 0.2481, 0.9981], ["Si", 0.7209, 0.0281, 0.0016], ["Si", 0.5315, 0.7151, 0.0003], ["Si", 0.7462, 0.5229, 0.0168], ["O", 0.4064, 0.4674, 0.7293], ["Ge", 0.0535, 0.3076, 0.6987], ["Ge", 0.285, 0.1605, 0.6886], ["Ge", 0.7159, 0.8166, 0.6099], ["N", 0.9566, 0.7433, 0.7038], ["O", 0.1878, 0.628, 0.7391], ["O", 0.6384, 0.6056, 0.9938], ["O", 0.3262, 0.1088, 0.8471], ["Ge", 0.5575, 0.7357, 0.6836], ["Ge", 0.3781, 0.3803, 0.4746], ["O", 0.9981, 0.4732, 0.4596], ["O", 0.6536, 0.8167, 0.8015], ["N", 0.476, 0.9869, 0.5576], ["O", 0.1367, 0.6217, 0.4178], ["O", 0.9687, 0.8276, 0.9593], ["Ge", 0.2667, 0.5233, 0.7085], ["O", 0.1449, 0.7905, 0.6448], ["O", 0.8652, 0.757, 0.6182], ["N", 0.1114, 0.6272, 0.9765], ["O", 0.921, 0.5846, 0.5304], ["O", 0.7436, 0.9735, 0.5903], ["O", 0.3073, 0.8689, 0.8998], ["O", 0.8726, 0.1721, 0.6147], ["O", 0.8008, 0.6703, 0.9335], ["O", 0.8808, 0.2464, 0.821], ["O", 0.6196, 0.1096, 0.4253], ["Ge", 0.6453, 0.6348, 0.9227], ["N", 0.6924, 0.4525, 0.9185], ["O", 0.8493, 0.46, 0.9881], ["Ge", 0.1783, 0.4804, 0.841], ["O", 0.1606, 0.9392, 0.8308], ["N", 0.0189, 0.7436, 0.7921], ["Ge", 0.177, 0.1943, 0.8461], ["O", 0.7936, 0.534, 0.6756], ["Ge", 0.3404, 0.8969, 0.719], ["O", 0.6206, 0.3637, 0.6319], ["Ge", 0.6602, 0.6741, 0.8268], ["N", 0.5353, 0.9966, 0.9052], ["O", 0.3299, 0.7313, 0.5501], ["O", 0.788, 0.1235, 0.8878], ["O", 0.5659, 0.2689, 0.7101], ["O", 0.9094, 0.3756, 0.5721], ["O", 0.5627, 0.2319, 0.8762], ["O", 0.7542, 0.2621, 0.4648], ["O", 0.3709, 0.2564, 0.6556], ["O", 0.5709, 0.063, 0.8129], ["Ge", 0.9847, 0.8079, 0.6532], ["Ge", 0.5303, 0.9163, 0.7949], ["O", 0.6407, 0.8475, 0.6556], ["O", 0.2308, 0.4479, 0.9541], ["O", 0.1442, 0.4105, 0.5296], ["Ge", 0.6968, 0.0006, 0.9082], ["O", 0.125, 0.1689, 0.6846], ["O", 0.7632, 0.9778, 0.9578], ["O", 0.5772, 0.1221, 0.6293], ["O", 0.3711, 0.5155, 0.5023], ["Ge", 0.0194, 0.8596, 0.8317], ["O", 0.1086, 0.109, 0.4273], ["Ge", 0.4562, 0.8173, 0.5675], ["O", 0.5403, 0.8883, 0.4194], ["O", 0.9158, 0.9812, 0.8237], ["O", 0.2184, 0.3383, 0.8649], ["O", 0.8132, 0.6287, 0.8349], ["Ge", 0.1157, 0.5373, 0.9282], ["Ge", 0.5758, 0.754, 0.4582], ["O", 0.3172, 0.746, 0.4517], ["Ge", 0.817, 0.6457, 0.7131], ["Ge", 0.6045, 0.0743, 0.5794], ["Ge", 0.3045, 0.9339, 0.8525], ["Ge", 0.1574, 0.2532, 0.5419], ["Ge", 0.9336, 0.6002, 0.8001], ["O", 0.9113, 0.9016, 0.4265], ["O", 0.6243, 0.1393, 0.9912], ["O", 0.9483, 0.9644, 0.6509], ["Ge", 0.8866, 0.7942, 0.9144], ["O", 0.4287, 0.0434, 0.4735], ["O", 0.9518, 0.2981, 0.7399], ["N", 0.4708, 0.3167, 0.7994], ["O", 0.4009, 0.8036, 0.6184], ["O", 0.9319, 0.2643, 0.9531], ["O", 0.6665, 0.1813, 0.5454], ["Ge", 0.9779, 0.2923, 0.6102], ["O", 0.5495, 0.6019, 0.6535], ["O", 0.0039, 0.9661, 0.5667], ["O", 0.9731, 0.4762, 0.9117], ["N", 0.5186, 0.7395, 0.949], ["O", 0.4001, 0.4289, 0.4247], ["O", 0.174, 0.5853, 0.8816], ["Ge", 0.3575, 0.0551, 0.523], ["Ge", 0.4435, 0.8865, 0.9304], ["Ge", 0.9958, 0.3141, 0.7905], ["O", 0.6122, 0.7661, 0.5734], ["O", 0.4615, 0.4596, 0.8789], ["O", 0.3269, 0.0081, 0.6809], ["Ge", 0.8147, 0.4918, 0.5554], ["O", 0.1886, 0.8823, 0.739], ["O", 0.4924, 0.7545, 0.5013], ["Ge", 0.4872, 0.1844, 0.8327], ["O", 0.7796, 0.8766, 0.8867], ["O", 0.3081, 0.5259, 0.8134], ["O", 0.4061, 0.856, 0.8219], ["O", 0.1242, 0.2481, 0.5948], ["Ge", 0.0556, 0.5262, 0.5071], ["O", 0.9795, 0.369, 0.6567], ["O", 0.1509, 0.6522, 0.5027], ["O", 0.3159, 0.2077, 0.538], ["O", 0.2695, 0.5673, 0.6568], ["O", 0.669, 0.7101, 0.7224], ["O", 0.1307, 0.1185, 0.9815], ["O", 0.1771, 0.3932, 0.7154], ["O", 0.7346, 0.7797, 0.4598], ["N", 0.3919, 0.754, 0.6965], ["Ge", 0.6752, 0.5111, 0.6407], ["O", 0.568, 0.5629, 0.803], ["Ge", 0.2952, 0.727, 0.6487], ["O", 0.228, 0.9661, 0.5225], ["Ge", 0.4552, 0.4691, 0.8249], ["O", 0.8562, 0.5582, 0.7558], ["Ge", 0.9066, 0.1176, 0.8522], ["O", 0.507, 0.2942, 0.4883], ["O", 0.0557, 0.1622, 0.5159], ["O", 0.3337, 0.198, 0.7383], ["Ge", 0.4439, 0.3142, 0.7433], ["Ge", 0.3148, 0.6711, 0.5009], ["O", 0.6994, 0.437, 0.5232], ["N", 0.0343, 0.4678, 0.8116], ["O", 0.1282, 0.2197, 0.7965], ["O", 0.3468, 0.9455, 0.9722], ["Ge", 0.0584, 0.9916, 0.5118], ["Ge", 0.9093, 0.0225, 0.6027], ["O", 0.4874, 0.3109, 0.9545], ["Ge", 0.0883, 0.7537, 0.741], ["O", 0.5734, 0.6143, 0.4321], ["Ge", 0.5548, 0.3602, 0.9081], ["O", 0.5966, 0.6867, 0.875], ["O", 0.0051, 0.781, 0.8784], ["O", 0.0561, 0.1363, 0.8754], ["O", 0.4726, 0.9421, 0.7466], ["Ge", 0.6573, 0.2921, 0.5067], ["O", 0.2568, 0.277, 0.4616], ["Ge", 0.852, 0.4064, 0.9384], ["Ge", 0.5336, 0.2525, 0.6572], ["O", 0.734, 0.5625, 0.5944]]}, "structure_after_r2scan": {"lattice_angstrom": [[10.88, 0.0, 0.0], [0.0, 10.88, 0.0], [0.0, 0.0, 32.952]], "sites_fractional": [["Si", 0.0087, 0.0008, 0.4039], ["Si", 0.2086, 0.2087, 0.4155], ["Si", 0.0288, 0.512, 0.4118], ["Si", 0.2438, 0.7137, 0.4111], ["Si", 0.4889, 0.0313, 0.4283], ["Si", 0.7193, 0.2164, 0.4179], ["Si", 0.5006, 0.5135, 0.4051], ["Si", 0.8093, 0.7929, 0.4138], ["Si", 0.1244, 0.3628, 0.3723], ["Si", 0.3703, 0.1205, 0.3756], ["Si", 0.139, 0.8672, 0.3715], ["Si", 0.3764, 0.6262, 0.3639], ["Si", 0.6328, 0.373, 0.3747], ["Si", 0.8697, 0.1299, 0.3723], ["Si", 0.6392, 0.8605, 0.3738], ["Si", 0.8845, 0.6266, 0.3747], ["Si", 0.9953, 0.2501, 0.3298], ["Si", 0.2545, 0.9982, 0.3305], ["Si", 0.0043, 0.7494, 0.3304], ["Si", 0.2459, 0.4925, 0.3291], ["Si", 0.499, 0.2503, 0.3329], ["Si", 0.7456, 0.0031, 0.3313], ["Si", 0.5055, 0.7549, 0.3287], ["Si", 0.754, 0.5016, 0.3324], ["Si", 0.125, 0.125, 0.2889], ["Si", 0.375, 0.375, 0.2889], ["Si", 0.125, 0.625, 0.2889], ["Si", 0.375, 0.875, 0.2889], ["Si", 0.625, 0.125, 0.2889], ["Si", 0.875, 0.375, 0.2889], ["Si", 0.625, 0.625, 0.2889], ["Si", 0.875, 0.875, 0.2889], ["Si", 0.0, 0.0, 0.2476], ["Si", 0.25, 0.25, 0.2476], ["Si", 0.0, 0.5, 0.2476], ["Si", 0.25, 0.75, 0.2476], ["Si", 0.5, 0.0, 0.2476], ["Si", 0.75, 0.25, 0.2476], ["Si", 0.5, 0.5, 0.2476], ["Si", 0.75, 0.75, 0.2476], ["Si", 0.125, 0.375, 0.2064], ["Si", 0.375, 0.125, 0.2064], ["Si", 0.125, 0.875, 0.2064], ["Si", 0.375, 0.625, 0.2064], ["Si", 0.625, 0.375, 0.2064], ["Si", 0.875, 0.125, 0.2064], ["Si", 0.625, 0.875, 0.2064], ["Si", 0.875, 0.625, 0.2064], ["Si", 0.0, 0.25, 0.1651], ["Si", 0.25, 0.0, 0.1651], ["Si", 0.0, 0.75, 0.1651], ["Si", 0.25, 0.5, 0.1651], ["Si", 0.5, 0.25, 0.1651], ["Si", 0.75, 0.0, 0.1651], ["Si", 0.5, 0.75, 0.1651], ["Si", 0.75, 0.5, 0.1651], ["Si", 0.125, 0.125, 0.1238], ["Si", 0.375, 0.375, 0.1238], ["Si", 0.125, 0.625, 0.1238], ["Si", 0.375, 0.875, 0.1238], ["Si", 0.625, 0.125, 0.1238], ["Si", 0.875, 0.375, 0.1238], ["Si", 0.625, 0.625, 0.1238], ["Si", 0.875, 0.875, 0.1238], ["Si", 0.0016, 0.9951, 0.0812], ["Si", 0.2452, 0.257, 0.0815], ["Si", 0.9976, 0.5012, 0.0823], ["Si", 0.253, 0.749, 0.0807], ["Si", 0.4934, 0.0042, 0.0811], ["Si", 0.7558, 0.2452, 0.0826], ["Si", 0.4945, 0.5, 0.0828], ["Si", 0.7459, 0.7608, 0.0841], ["Si", 0.11, 0.3689, 0.038], ["Si", 0.3733, 0.1401, 0.0394], ["Si", 0.1331, 0.8771, 0.0384], ["Si", 0.3701, 0.6168, 0.0373], ["Si", 0.6248, 0.3731, 0.0456], ["Si", 0.8771, 0.1176, 0.0387], ["Si", 0.6181, 0.8755, 0.0401], ["Si", 0.8842, 0.6495, 0.0456], ["Si", 0.0153, 0.214, 0.9927], ["Si", 0.2433, 0.0227, 0.9984], ["Si", 0.0211, 0.7414, 0.9962], ["Si", 0.2125, 0.5139, 0.9982], ["Si", 0.5234, 0.2448, 0.9987], ["Si", 0.7195, 0.025, 0.0001], ["Si", 0.5301, 0.713, 0.0007], ["Si", 0.7462, 0.5206, 0.0161], ["O", 0.41, 0.45, 0.7287], ["Ge", 0.0553, 0.2982, 0.696], ["Ge", 0.2849, 0.1465, 0.6882], ["Ge", 0.7231, 0.7961, 0.6081], ["N", 0.9647, 0.7203, 0.703], ["O", 0.1975, 0.6137, 0.7386], ["O", 0.6385, 0.6028, 0.9908], ["O", 0.3233, 0.0967, 0.8471], ["Ge", 0.5637, 0.7225, 0.6829], ["Ge", 0.3739, 0.363, 0.4728], ["O", 0.9885, 0.4607, 0.4564], ["O", 0.6494, 0.8025, 0.8027], ["N", 0.4773, 0.9724, 0.5584], ["O", 0.1368, 0.6129, 0.4198], ["O", 0.9681, 0.8254, 0.9588], ["Ge", 0.2738, 0.51, 0.7068], ["O", 0.1519, 0.7703, 0.643], ["O", 0.8726, 0.7368, 0.6174], ["N", 0.1107, 0.624, 0.976], ["O", 0.9067, 0.5588, 0.5297], ["O", 0.7487, 0.9559, 0.5902], ["O", 0.3055, 0.8555, 0.8995], ["O", 0.8778, 0.1518, 0.618], ["O", 0.8001, 0.665, 0.9331], ["O", 0.8798, 0.2313, 0.817], ["O", 0.6191, 0.1039, 0.4236], ["Ge", 0.6431, 0.6292, 0.9258], ["N", 0.6915, 0.4453, 0.9189], ["O", 0.849, 0.4575, 0.9873], ["Ge", 0.1772, 0.4682, 0.8411], ["O", 0.1593, 0.9284, 0.8301], ["N", 0.0215, 0.729, 0.7921], ["Ge", 0.1745, 0.1825, 0.8451], ["O", 0.7961, 0.5133, 0.6784], ["Ge", 0.3429, 0.8809, 0.7181], ["O", 0.6233, 0.3444, 0.6341], ["Ge", 0.658, 0.6614, 0.829], ["N", 0.5309, 0.9837, 0.9], ["O", 0.3442, 0.7023, 0.5456], ["O", 0.783, 0.1138, 0.8839], ["O", 0.5651, 0.2466, 0.7116], ["O", 0.897, 0.3429, 0.5689], ["O", 0.5615, 0.2226, 0.8773], ["O", 0.7527, 0.2517, 0.4653], ["O", 0.3744, 0.2385, 0.6551], ["O", 0.5654, 0.0526, 0.8115], ["Ge", 0.9922, 0.786, 0.6525], ["Ge", 0.5274, 0.903, 0.7955], ["O", 0.6481, 0.8292, 0.6536], ["O", 0.2302, 0.4448, 0.9532], ["O", 0.1301, 0.3867, 0.5264], ["Ge", 0.6923, 0.9923, 0.9059], ["O", 0.1255, 0.1583, 0.6824], ["O", 0.758, 0.9737, 0.9556], ["O", 0.5842, 0.1036, 0.6303], ["O", 0.3558, 0.4927, 0.5024], ["Ge", 0.0186, 0.8479, 0.8311], ["O", 0.1052, 0.101, 0.4259], ["Ge", 0.47, 0.7973, 0.5595], ["O", 0.5411, 0.8825, 0.4187], ["O", 0.9159, 0.9687, 0.8207], ["O", 0.2168, 0.3255, 0.8643], ["O", 0.813, 0.6198, 0.8356], ["Ge", 0.113, 0.5333, 0.928], ["Ge", 0.5826, 0.7541, 0.4596], ["O", 0.3145, 0.7272, 0.4551], ["Ge", 0.8211, 0.6309, 0.7139], ["Ge", 0.6068, 0.056, 0.58], ["Ge", 0.3023, 0.9213, 0.8525], ["Ge", 0.1541, 0.2306, 0.5389], ["Ge", 0.9332, 0.5877, 0.8014], ["O", 0.9099, 0.9008, 0.4248], ["O", 0.6243, 0.1374, 0.9888], ["O", 0.9523, 0.9417, 0.6522], ["Ge", 0.8844, 0.7898, 0.9146], ["O", 0.4265, 0.0358, 0.4721], ["O", 0.9552, 0.2911, 0.7375], ["N", 0.468, 0.3022, 0.8003], ["O", 0.4102, 0.7785, 0.6122], ["O", 0.9325, 0.2583, 0.9526], ["O", 0.6633, 0.1641, 0.545], ["Ge", 0.9769, 0.274, 0.6081], ["O", 0.5542, 0.5846, 0.655], ["O", 0.0108, 0.9478, 0.5689], ["O", 0.9717, 0.4699, 0.9112], ["N", 0.5175, 0.7396, 0.9494], ["O", 0.3966, 0.4226, 0.4243], ["O", 0.1703, 0.5766, 0.8803], ["Ge", 0.3613, 0.0382, 0.5227], ["Ge", 0.4407, 0.8824, 0.93], ["Ge", 0.9968, 0.3025, 0.7886], ["O", 0.6241, 0.7433, 0.5711], ["O", 0.457, 0.4468, 0.8791], ["O", 0.3262, 0.994, 0.6807], ["Ge", 0.8046, 0.4665, 0.5563], ["O", 0.1915, 0.8653, 0.738], ["O", 0.5153, 0.796, 0.5029], ["Ge", 0.4848, 0.171, 0.8346], ["O", 0.7785, 0.8689, 0.8852], ["O", 0.3071, 0.5121, 0.813], ["O", 0.3995, 0.8433, 0.8203], ["O", 0.1224, 0.2308, 0.592], ["Ge", 0.0389, 0.5016, 0.5056], ["O", 0.9835, 0.3585, 0.6531], ["O", 0.1303, 0.6328, 0.5056], ["O", 0.3137, 0.1911, 0.5361], ["O", 0.2793, 0.5528, 0.6553], ["O", 0.6752, 0.7006, 0.7219], ["O", 0.1307, 0.1172, 0.9806], ["O", 0.1805, 0.3816, 0.7119], ["O", 0.7423, 0.7679, 0.4578], ["N", 0.3982, 0.7443, 0.6928], ["Ge", 0.6781, 0.491, 0.6434], ["O", 0.5684, 0.5489, 0.8044], ["Ge", 0.3059, 0.7115, 0.6448], ["O", 0.2349, 0.9443, 0.5233], ["Ge", 0.4536, 0.4555, 0.8255], ["O", 0.8557, 0.5455, 0.7572], ["Ge", 0.9035, 0.1048, 0.8494], ["O", 0.5042, 0.2783, 0.4855], ["O", 0.0561, 0.1338, 0.514], ["O", 0.3307, 0.1837, 0.7382], ["Ge", 0.4437, 0.2972, 0.7444], ["Ge", 0.2896, 0.6421, 0.5009], ["O", 0.6822, 0.4195, 0.5259], ["N", 0.0341, 0.4547, 0.811], ["O", 0.1298, 0.2092, 0.795], ["O", 0.3455, 0.9512, 0.9699], ["Ge", 0.0639, 0.9618, 0.5135], ["Ge", 0.914, 0.0031, 0.6045], ["O", 0.4835, 0.3067, 0.955], ["Ge", 0.0933, 0.7355, 0.7412], ["O", 0.5613, 0.6086, 0.4385], ["Ge", 0.554, 0.353, 0.909], ["O", 0.594, 0.6735, 0.8769], ["O", 0.0025, 0.7731, 0.8781], ["O", 0.0513, 0.1246, 0.8734], ["O", 0.4747, 0.9233, 0.746], ["Ge", 0.651, 0.2748, 0.5064], ["O", 0.2519, 0.2633, 0.46], ["Ge", 0.8514, 0.3994, 0.9385], ["Ge", 0.5366, 0.2317, 0.6587], ["O", 0.7408, 0.5404, 0.5976]]}, "definitions": "The barrier for holes is the channel's valence edge less the insulator's, and that for electrons is the insulator's conduction edge less the channel's. By our own rule, the glass's valence edge passes over one filled level for every 20 anions, which in oxides usually puts it 0.2 to 0.7 eV under the highest, and with nitrogen can put it further. Its conduction edge passes over up to as many empty levels that are spread over fewer than ten atoms.", "notes_on_the_results": {"why_null": "Most of this design's stacks have no gap, so charge can cross their interfaces and pin the line-up. The mean barriers are left null, as are those of each stack with no gap."}, "run_times": ["r²SCAN and HSE06 on the channel's crystal in our DFT code (8 atoms): 26 s on 16 vCPUs (Intel Xeon).", "melt, quench and vibrations of the glass with PET-MAD, 6 runs (116 atoms): 1,190 to 2,680 s each on 4 vCPUs (AMD EPYC, Intel Xeon).", "r²SCAN relaxation of the glass in our DFT code, 6 runs (116 atoms): 173 to 667 s each on 16 vCPUs (AMD EPYC).", "levels of the glass in our DFT code, once with HSE06 and twice with dielectric-dependent PBE0, 6 runs (116 atoms): 464 to 934 s each on 16 vCPUs (AMD EPYC).", "melt and quench of the insulator on the channel with PET-MAD, 10 runs (231 atoms): 1,134 to 1,580 s each on 16 vCPUs (AMD EPYC).", "r²SCAN relaxation of the stack in our DFT code, 10 runs (231 atoms): 159 to 638 s each on 16 vCPUs (AMD EPYC, Intel Xeon)."]}